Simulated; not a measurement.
{"material": "amorphous C₆₁B₃₉ at 2.455 g/cm³", "family": "covalent amorphous films", "design": {"base": "B", "second": "C", "second_percent": 61, "third": null, "third_percent": 0, "fourth": null, "fourth_percent": 0, "packing": 81}, "nominal_atomic_percent": {"B": 39.0, "C": 61.0}, "method": "Learned potentials (NEPs) cooled 6 melts of about 100 atoms (starting temperature 3700 to 4100 K) at 8.1 to 130 K/ps, at the design's density. Of several coolings of each, the amorphous one of lowest energy was annealed by the learned potential PET-MAD. The amorphous ones were 6 from NEP89. r²SCAN+rVV10 then relaxed each glass's atoms at 0 K. Springs hindered gas molecules from forming while it was hot, and where there is Si they also hinder any O from bonding to C or H. The density is an input. So fast a quench leaves far more dangling bonds than a real film has, and the composition may really crystallise or unmix. VASP then calculated the cells in r²SCAN+rVV10 at one k-point, without spin. A cell counts as relaxed if no force is over 0.15 eV/Å. A learned potential proposes how the ions follow a strain or a field, and directions in which it slides are pinned. That can leave one cell's modulus a fifth too high. The moduli are Voigt's averages, an upper bound. Neighbours are counted within 0.4 Å of the sum of their covalent radii but not across four-membered rings, and their means are over the atoms other than hydrogen. The mean bond length averages each kind of bond's median, and leaves out bonds to hydrogen. The formation energy is from the elements' crystals and molecules, whose runs had their own cutoff and k-meshes, with no correction. The electrons' responses are plain r²SCAN's. The spectrum is of independent electrons on a finer mesh, with the empty bands raised by HSE06's shift. The index is at 633 nm, from ε∞ in a finite field, with that spectrum's dispersion. A defect's absorption can pull a cell's index below √ε∞.", "check_against_measurements": {"summary": "Against measurements on deposited films, at their measured densities, this method's mean error, and its root-mean-square error in a change, were: Young's modulus 15% high and 31% (9 cases, and 4 with no value); index 31% high and 76% (10 cases, and 7 with no value); dielectric constant κ 4% low and 23% (13 cases, and 1 with no value). Over amorphous materials of all sorts, they were 1% high and 2% for 50 bond lengths, and 1% high and 13% for 53 coordination numbers. The index did no better than predicting no change. No formation energy or thermal conductivity was compared.", "properties": {"Young's modulus": {"bar": "missed, with an error in a change of 31%, against a bar of 22% and 143% for predicting no change", "least_change_taken_as_resolved": "37%"}, "dielectric constant κ": {"bar": "missed, with an error in a change of 23%, against a bar of 15% and 40% for predicting no change", "least_change_taken_as_resolved": "27%"}, "mean bond length": {"bar": "missed, with an error in a change of 2.7% among films, against a bar of 2% and 22% for predicting no change", "least_change_taken_as_resolved": "4%"}, "mean coordination number": {"bar": "missed, with an error in a change of 13% (15% among films), against a bar of 10% and 69% for predicting no change", "least_change_taken_as_resolved": "17%"}}, "failed": {"refractive index": "an error in a change of 76%, against a bar of 3.5% and 18% for predicting no change"}}, "density_g_per_cm3": {"mean": 2.455, "standard_error": 0.0, "cells": 6}, "youngs_modulus_gpa": {"mean": 314.315, "standard_error": 2.716, "cells": 5}, "mean_coordination": {"mean": 3.7, "standard_error": 0.044, "cells": 6}, "mean_bond_length_angstrom": {"mean": 1.574, "standard_error": 0.005, "cells": 6}, "formation_energy_ev_per_atom": {"mean": 0.431, "standard_error": 0.008, "cells": 6}, "pressure_gpa": {"mean": 3.001, "standard_error": 0.707, "cells": 6}, "reuss_lower_bound_on_youngs_modulus_gpa": 294.803, "neighbours": {"B": {"B": {"number": 0.598, "median_distance_angstrom": 1.871}, "C": {"number": 3.098, "median_distance_angstrom": 1.585}}, "C": {"B": {"number": 1.981, "median_distance_angstrom": 1.585}, "C": {"number": 1.721, "median_distance_angstrom": 1.482}}}, "notes_on_the_results": {"remarks": ["Cell 1 gave no response to a field. Its ε∞ was very uneven or far too large, as a level in the gap can make it, and is left out.", "Cell 2 gave no response to a field. Its ε∞ was very uneven or far too large, as a level in the gap can make it, and is left out.", "Cell 3 gave no response to a field. The electrons didn't reach self-consistency.", "Cell 4 gave no response to a field. The electrons didn't reach self-consistency.", "Cell 4 gave no elastic constants. The learned potential, which proposes the ions' moves, kept sliding into other minima.", "HSE06's highest filled and lowest empty levels at Γ, which may be a defect's, lie 0.76, 0.85, 0.61, 0.42 eV apart in the cells. It puts the six levels on each side of the gap 0.54 eV further apart, on average, than r²SCAN does."]}, "run_times": ["melt and quenches on learned NEPs in LAMMPS, and an anneal on PET-MAD-S 1.6, 6 runs (98 to 102 atoms): 4,433 to 4,690 s each on 4 vCPUs (AMD EPYC).", "r²SCAN+rVV10 relaxation in VASP, 6 runs (98 to 102 atoms): 345 to 761 s each on 16 vCPUs (AMD EPYC, Intel Xeon).", "r²SCAN response to a field in VASP, 2 runs (98 to 102 atoms): 916 to 1,104 s each on 16 vCPUs (AMD EPYC).", "r²SCAN+rVV10 force constants in VASP, 2 runs (98 to 102 atoms): 448 to 621 s each on 16 vCPUs (AMD EPYC, Intel Xeon).", "r²SCAN+rVV10 elastic constants in VASP, 5 runs (98 to 102 atoms): 506 to 1,018 s each on 16 vCPUs (AMD EPYC).", "HSE06 levels in VASP, 4 runs (98 to 102 atoms): 45 to 81 s each on 16 vCPUs (AMD EPYC, Intel Xeon).", "r²SCAN optical spectrum in VASP, 4 runs (98 to 102 atoms): 149 to 247 s each on 16 vCPUs (Intel Xeon).", "r²SCAN response to a field in VASP, with no result, 2 runs: 3,179 to 3,628 s each on 16 vCPUs (AMD EPYC).", "r²SCAN+rVV10 elastic constants in VASP, with no result: 279 s on 16 vCPUs (AMD EPYC)."]}